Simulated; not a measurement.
{"material": "C2/m TaAs₂(20-1) on I4/mmm TiAl₃(001)", "family": "joints between two conductors", "design": {"substrate": "TiAl3", "film": "TaAs2", "fit": 1}, "method": "One abrupt interface between two stoichiometric slabs in vacuum, at 0 K, with the film strained to the substrate. Indices are on the axes of each space group's standard setting. Each crystal was relaxed beforehand in r²SCAN+rVV10 in VASP. The learned potential PET-MAD ranked its faces and endings, and with D3 chose the arrangement, and but for magnetic metals and some other magnets set the film's thinning and inner displacements and each slab's far face, which DFT holds as they are. r²SCAN+rVV10 in our DFT code (PAW, 480 eV, dipole correction) relaxed up to 6 Å on each side of the interface, and the same atoms of each slab alone, for up to three pairs of endings. The values are those of the pair with the highest work of separation less the cost of its two cuts, which is the potential's less what the bare slabs gain in DFT.", "check_against_measurements": {"summary": "The works were compared with published values for 30 pairs. The 6 pairs of solid elements, whose values rest on estimated surface energies, were 0.27 J/m² off (root mean square), but the 24 of a metal on a carbide, nitride or boride, mostly measured as liquid drops and then raised by 28% (the median by which the solid metals' calculated surface energies exceed their liquids' measured surface tensions), were 1.3 J/m² too high on average, and their differences hardly beat predicting none (1.15 against 1.26 J/m²). The work functions of 41 faces, nearly all of elements, were 0.31 eV off, and 0.11 eV too low on average. Works between other compounds, and the distance, are unchecked. About a fifth of the library was added after this comparison: most of its magnets, ordered alloys and semimetals, every crystal of over 24 atoms, and those with Pr, Nd or a noble gas.", "properties": {"work of separation": {"bar": "missed, with an error in a change of 1.18 J/m², against a bar of 0.45 and 1.44 for predicting no change", "least_change_taken_as_resolved": "1.45 J/m²"}, "contact potential": {"bar": "missed, with an error in a change of 0.41 eV, against a bar of 0.30 and 0.82 for predicting no change", "least_change_taken_as_resolved": "0.45 eV"}}}, "warnings": ["Nothing tests how far the two crystals would react in time, or whether this interface could be grown. Other faces, endings or oxygen contents can give very different values."], "caution": "Some of these results are doubtful; see the notes after them.", "substrate": {"formula": "TiAl3", "space_group": "I4/mmm", "lattice_lengths_A": [3.816, 3.816, 8.548], "face": "(001)", "cells_in_the_ending": 1, "outer_planes_before_relaxing": "TiAl, Al₂ at 2.1 Å", "on_the_relaxed_bare_face": "each element's outermost atom lies at a depth of 0.0 Å for Al and 0.1 Å for Ti", "bare_work_function_eV": 4.35}, "film": {"formula": "TaAs2", "space_group": "C2/m", "lattice_lengths_A": [9.348, 3.406, 7.78], "face": "(20-1)", "cells_in_the_ending": 1, "outer_planes_before_relaxing": "As₂, Ta at 0.8 Å, Ta at 1.9 Å, As₂ at 2.6 Å", "on_the_relaxed_bare_face": "each element's outermost atom lies at a depth of 0.0 Å for As and 0.9 Å for Ta", "note": "The lattice lengths are the unstrained crystal's, and the bare levels the strained film's.", "bare_work_function_eV": 5.15}, "fit": "5 cells of TaAs₂(20-1) on 8 of TiAl₃(001), with [132] along [120], in 116.5 Å² and 186 atoms; the film is strained by +0.4% and +0.2% in the plane and +0.1% along its normal", "values": {"work_of_separation_J_per_m2": 2.98, "shortest_distance_across_A": 2.38, "contact_potential_eV": 0.8}, "standard_errors": {}, "definitions": {"work_of_separation_J_per_m2": "The energy to part the interface into two relaxed slabs, with the film still strained.", "shortest_distance_across_A": "The shortest distance between an atom of the substrate and one of the film.", "contact_potential_eV": "The film's work function less the substrate's, on the bare faces that join."}, "search": ["the learned potential PET-MAD, with D3's dispersion, relaxed 32 placings of 2 pairs of endings, and has a work of separation of 3.08 J/m² for this one", "TiAl₃ ends, before relaxing and in one cell of its face, in TiAl, Al₂ at 2.1 Å", "TaAs₂ ends, before relaxing and in one cell of its face, in As₂, Ta at 0.8 Å, Ta at 1.9 Å, As₂ at 2.6 Å"], "other_endings": ["in the same DFT with TiAl₃ ending in Al₂, TiAl at 2.1 Å, which ranks 0.78 J/m² behind: contact potential +0.92 eV and work of separation 2.17 J/m², with a bare work function of 4.23 eV for TiAl₃ and As–Al nearest across (its joined cell's furthest atom, of As, moved 0.34 Å)"], "bonding": "shortest distance across 2.38 Å (As–Ti, the film's atom first); contacts within 1.17 times their covalent radii and 0.7 Å of both atoms' shortest: As–Ti 15.5 per nm² at 2.38–3.20 Å, As–Al 6.9 per nm² at 2.54–2.63 Å, Ta–Ti 4.3 per nm² at 2.87–3.32 Å, Ta–Al 3.4 per nm² at 3.16–3.20 Å", "structure": {"cell_A": [[3.816, 7.631, 0.0], [-11.447, 7.631, 0.0], [0.0, 0.0, 38.4]], "symbols": "Al Al Ti Al Al Al Ti Al Al Al Ti Al Al Al Ti Al Al Al Ti Al Al Al Ti Al Al Al Ti Al Al Al Ti Al Al Al Ti Al Al Al Ti Al Al Al Ti Al Al Al Ti Al Al Al Ti Al Al Al Ti Al Al Al Ti Al Al Al Ti Al Al Al Ti Al Al Al Ti Al Al Al Ti Al Al Al Ti Al Al Al Ti Al Al Al Ti Al Al Al Ti Al Al Al Ti Al As As Ta Ta As As As As Ta Ta As As As As Ta Ta As As As As Ta Ta As As As As Ta Ta As As As As Ta Ta As As As As Ta Ta As As As As Ta Ta As As As As Ta Ta As As As As Ta Ta As As As As Ta Ta As As As As Ta Ta As As As As Ta Ta As As As As Ta Ta As As As As Ta Ta As As", "substrate_atoms": 96, "positions_from_the_learned_potential_A": [[-5.73, 11.45, 6.92], [-3.82, 9.54, 6.92], [-3.81, 11.45, 8.95], [-5.72, 9.54, 9.01], [-3.82, 9.54, 11.1], [-5.72, 11.45, 11.1], [-5.73, 9.53, 13.24], [-3.82, 11.45, 13.21], [-5.73, 11.44, 15.33], [-3.79, 9.54, 15.33], [-7.72, 7.56, 17.63], [-5.7, 9.53, 17.22], [-9.54, 7.63, 6.92], [-7.63, 5.72, 6.92], [-7.63, 7.63, 8.95], [-5.72, 13.35, 9.01], [-7.63, 5.72, 11.1], [-9.54, 7.63, 11.1], [-5.73, 13.35, 13.24], [-7.64, 7.63, 13.24], [-9.56, 7.63, 15.38], [-7.62, 5.72, 15.38], [-7.65, 11.42, 17.51], [-5.78, 13.32, 17.27], [-1.91, 7.63, 6.92], [0.0, 5.72, 6.92], [0.0, 7.63, 8.95], [-1.91, 5.72, 9.01], [-0.0, 5.72, 11.1], [-1.91, 7.63, 11.1], [-1.9, 5.74, 13.21], [0.0, 7.63, 13.21], [-1.9, 7.64, 15.36], [-0.01, 5.74, 15.32], [-3.84, 3.78, 17.33], [-1.94, 5.64, 17.31], [-5.73, 3.82, 6.92], [0.0, 9.54, 6.92], [-3.81, 3.81, 8.95], [-1.91, 9.54, 9.01], [-0.0, 9.54, 11.1], [-1.91, 11.45, 11.1], [-1.91, 9.54, 13.22], [-3.82, 3.82, 13.19], [-1.91, 11.44, 15.31], [0.01, 9.53, 15.3], [-3.71, 7.69, 17.53], [-1.81, 9.57, 17.38], [-5.73, 7.63, 6.92], [-3.82, 5.72, 6.92], [-3.81, 7.63, 8.95], [-5.72, 5.72, 9.01], [-3.82, 5.72, 11.1], [-5.72, 7.63, 11.1], [-5.73, 5.73, 13.23], [-3.82, 7.64, 13.22], [-5.72, 7.61, 15.36], [-3.82, 5.74, 15.32], [-3.78, 11.47, 17.51], [-5.67, 5.67, 17.39], [1.91, 3.82, 6.92], [-7.63, 9.54, 6.92], [-7.63, 11.45, 8.95], [-9.54, 9.54, 9.01], [-7.63, 9.54, 11.1], [1.91, 3.82, 11.1], [-9.54, 9.53, 13.24], [-7.64, 11.44, 13.21], [1.9, 3.83, 15.33], [-7.67, 9.53, 15.38], [3.74, 7.6, 17.6], [-9.58, 9.61, 17.4], [1.91, 7.63, 6.92], [-7.63, 13.36, 6.92], [-7.63, 15.26, 8.95], [1.91, 5.72, 9.01], [-7.63, 13.35, 11.1], [1.91, 7.63, 11.1], [1.91, 5.73, 13.23], [-7.63, 15.26, 13.22], [1.9, 7.62, 15.36], [-7.67, 13.35, 15.34], [0.02, 3.85, 17.37], [1.81, 5.72, 17.38], [-1.91, 3.82, 6.92], [0.0, 1.91, 6.92], [0.0, 3.81, 8.95], [-1.91, 1.91, 9.01], [-0.0, 1.91, 11.1], [-1.91, 3.82, 11.1], [-1.9, 1.9, 13.21], [0.01, 3.82, 13.2], [-1.91, 3.83, 15.25], [0.02, 1.9, 15.33], [0.01, 7.64, 17.63], [-1.89, 1.99, 17.23], [-7.98, 13.19, 31.48], [-8.43, 7.24, 31.27], [-5.54, 12.51, 30.6], [-6.53, 8.19, 29.57], [-7.51, 5.8, 28.97], [-7.07, 13.65, 28.71], [-6.29, 8.32, 26.85], [-8.13, 5.48, 26.62], [-6.83, 13.78, 26.02], [-6.29, 6.41, 24.93], [-8.8, 7.07, 24.32], [-6.82, 11.87, 24.09], [-6.0, 6.51, 22.27], [-9.43, 6.74, 22.03], [-6.55, 12.0, 21.38], [-7.55, 7.67, 20.49], [-4.6, 12.96, 19.53], [-8.09, 13.13, 19.47], [-6.45, 10.14, 31.48], [-3.09, 11.82, 31.27], [-4.01, 9.46, 30.6], [-5.01, 5.14, 29.57], [-2.17, 10.38, 28.97], [-5.54, 10.6, 28.71], [-4.77, 5.27, 26.85], [-2.79, 10.06, 26.62], [-5.3, 10.72, 26.02], [-4.77, 3.35, 24.93], [-3.46, 11.64, 24.32], [-5.3, 8.82, 24.1], [-4.52, 3.49, 22.24], [-4.05, 11.35, 21.96], [-5.04, 8.96, 21.4], [-5.97, 4.59, 20.28], [-3.28, 9.86, 19.52], [-6.71, 9.97, 19.5], [-4.92, 7.09, 31.48], [-1.57, 8.77, 31.27], [-2.49, 6.4, 30.6], [0.33, 9.72, 29.57], [-0.64, 7.33, 28.97], [-4.02, 7.55, 28.71], [-3.24, 2.22, 26.85], [-1.27, 7.0, 26.62], [-3.78, 7.67, 26.02], [0.58, 7.93, 24.93], [-1.93, 8.59, 24.32], [-3.76, 5.76, 24.11], [0.81, 8.02, 22.2], [-2.52, 8.33, 21.97], [-3.51, 5.94, 21.44], [-0.7, 9.27, 20.25], [-1.74, 6.91, 19.54], [-5.19, 7.04, 19.51], [-3.4, 4.04, 31.48], [-0.04, 5.72, 31.27], [-0.96, 3.35, 30.6], [1.86, 6.67, 29.57], [0.89, 4.27, 28.97], [-2.49, 4.49, 28.71], [2.1, 6.8, 26.85], [0.26, 3.95, 26.62], [-2.25, 4.62, 26.02], [2.1, 4.88, 24.93], [-0.41, 5.54, 24.32], [-2.24, 2.71, 24.13], [2.35, 5.01, 22.22], [-1.03, 5.23, 22.02], [-2.0, 2.78, 21.48], [0.76, 6.1, 20.27], [-0.22, 3.7, 19.77], [-3.39, 4.04, 19.66], [1.95, 8.62, 31.48], [-9.96, 10.3, 31.27], [-10.88, 7.93, 30.6], [-8.06, 11.25, 29.57], [-9.03, 8.85, 28.97], [-0.96, 1.44, 28.71], [-7.82, 11.38, 26.85], [-9.66, 8.53, 26.62], [-0.72, 1.57, 26.02], [-7.82, 9.46, 24.93], [1.12, 2.49, 24.32], [3.08, 7.28, 24.08], [-7.57, 9.63, 22.26], [0.52, 2.13, 21.97], [3.35, 7.38, 21.34], [-9.12, 10.77, 20.28], [-9.9, 8.29, 19.53], [1.8, 8.5, 19.5]], "relaxed_positions_A": [[-5.73, 11.45, 6.92], [-3.82, 9.54, 6.92], [-3.81, 11.45, 8.95], [-5.72, 9.54, 9.01], [-3.82, 9.54, 11.1], [-5.72, 11.45, 11.1], [-5.72, 9.53, 13.24], [-3.82, 11.45, 13.22], [-5.72, 11.44, 15.33], [-3.78, 9.54, 15.32], [-7.71, 7.61, 17.67], [-5.69, 9.54, 17.26], [-9.54, 7.63, 6.92], [-7.63, 5.72, 6.92], [-7.63, 7.63, 8.95], [-5.72, 13.35, 9.01], [-7.63, 5.72, 11.1], [-9.54, 7.63, 11.1], [-5.72, 13.36, 13.24], [-7.63, 7.63, 13.24], [-9.55, 7.64, 15.36], [-7.62, 5.73, 15.36], [-7.65, 11.43, 17.5], [-5.75, 13.33, 17.27], [-1.91, 7.63, 6.92], [0.0, 5.72, 6.92], [0.0, 7.63, 8.95], [-1.91, 5.72, 9.01], [-0.0, 5.72, 11.1], [-1.91, 7.63, 11.1], [-1.9, 5.73, 13.21], [0.0, 7.63, 13.22], [-1.9, 7.63, 15.35], [0.0, 5.74, 15.31], [-3.88, 3.78, 17.36], [-1.93, 5.62, 17.34], [-5.73, 3.82, 6.92], [0.0, 9.54, 6.92], [-3.81, 3.81, 8.95], [-1.91, 9.54, 9.01], [-0.0, 9.54, 11.1], [-1.91, 11.45, 11.1], [-1.91, 9.53, 13.22], [-3.82, 3.82, 13.2], [-1.91, 11.46, 15.31], [0.0, 9.53, 15.3], [-3.7, 7.66, 17.54], [-1.85, 9.54, 17.39], [-5.73, 7.63, 6.92], [-3.82, 5.72, 6.92], [-3.81, 7.63, 8.95], [-5.72, 5.72, 9.01], [-3.82, 5.72, 11.1], [-5.72, 7.63, 11.1], [-5.73, 5.74, 13.23], [-3.81, 7.63, 13.22], [-5.7, 7.62, 15.35], [-3.81, 5.73, 15.32], [-3.76, 11.48, 17.52], [-5.67, 5.71, 17.4], [1.91, 3.82, 6.92], [-7.63, 9.54, 6.92], [-7.63, 11.45, 8.95], [-9.54, 9.54, 9.01], [-7.63, 9.54, 11.1], [1.91, 3.82, 11.1], [-9.53, 9.53, 13.24], [-7.62, 11.45, 13.22], [1.93, 3.82, 15.31], [-7.64, 9.53, 15.37], [3.76, 7.61, 17.62], [-9.58, 9.6, 17.4], [1.91, 7.63, 6.92], [-7.63, 13.36, 6.92], [-7.63, 15.26, 8.95], [1.91, 5.72, 9.01], [-7.63, 13.35, 11.1], [1.91, 7.63, 11.1], [1.92, 5.73, 13.23], [-7.63, 15.26, 13.23], [1.91, 7.64, 15.35], [-7.65, 13.36, 15.33], [0.08, 3.87, 17.41], [1.85, 5.74, 17.38], [-1.91, 3.82, 6.92], [0.0, 1.91, 6.92], [0.0, 3.81, 8.95], [-1.91, 1.91, 9.01], [-0.0, 1.91, 11.1], [-1.91, 3.82, 11.1], [-1.91, 1.9, 13.21], [0.01, 3.82, 13.2], [-1.9, 3.83, 15.26], [0.01, 1.91, 15.33], [0.01, 7.64, 17.61], [-1.87, 2.01, 17.28], [-8.0, 13.18, 31.56], [-8.46, 7.23, 31.35], [-5.56, 12.5, 30.67], [-6.56, 8.18, 29.65], [-7.53, 5.79, 29.04], [-7.1, 13.64, 28.78], [-6.32, 8.31, 26.92], [-8.16, 5.46, 26.7], [-6.85, 13.76, 26.1], [-6.32, 6.39, 25.0], [-8.83, 7.05, 24.39], [-6.86, 11.85, 24.16], [-6.02, 6.53, 22.33], [-9.46, 6.73, 22.08], [-6.59, 11.99, 21.42], [-7.58, 7.67, 20.53], [-4.59, 12.96, 19.58], [-8.16, 13.12, 19.53], [-6.47, 10.13, 31.56], [-3.12, 11.81, 31.35], [-4.04, 9.44, 30.67], [-5.03, 5.13, 29.65], [-2.19, 10.36, 29.04], [-5.57, 10.58, 28.78], [-4.79, 5.26, 26.92], [-2.82, 10.04, 26.7], [-5.33, 10.71, 26.1], [-4.79, 3.34, 25.0], [-3.48, 11.63, 24.39], [-5.33, 8.81, 24.17], [-4.54, 3.49, 22.3], [-4.08, 11.36, 22.01], [-5.08, 8.97, 21.46], [-6.0, 4.6, 20.35], [-3.26, 9.87, 19.58], [-6.75, 9.99, 19.55], [-4.95, 7.08, 31.56], [-1.59, 8.76, 31.35], [-2.51, 6.39, 30.67], [0.31, 9.71, 29.65], [-0.67, 7.31, 29.04], [-4.04, 7.53, 28.78], [-3.27, 2.2, 26.92], [-1.29, 6.99, 26.7], [-3.8, 7.66, 26.1], [0.55, 7.92, 25.0], [-1.96, 8.58, 24.39], [-3.8, 5.75, 24.19], [0.78, 8.01, 22.26], [-2.56, 8.35, 22.04], [-3.53, 5.93, 21.49], [-0.73, 9.25, 20.33], [-1.7, 6.92, 19.57], [-5.19, 7.07, 19.56], [-3.42, 4.02, 31.56], [-0.07, 5.7, 31.35], [-0.99, 3.34, 30.67], [1.83, 6.65, 29.65], [0.86, 4.26, 29.04], [-2.52, 4.48, 28.78], [2.08, 6.78, 26.92], [0.24, 3.94, 26.7], [-2.27, 4.61, 26.1], [2.08, 4.87, 25.0], [-0.43, 5.53, 24.39], [-2.28, 2.69, 24.2], [2.33, 5.0, 22.28], [-1.05, 5.22, 22.08], [-2.04, 2.77, 21.53], [0.74, 6.08, 20.34], [-0.29, 3.67, 19.78], [-3.43, 4.04, 19.69], [1.92, 8.6, 31.56], [-9.99, 10.28, 31.35], [-10.91, 7.92, 30.67], [-8.09, 11.23, 29.65], [-9.06, 8.84, 29.04], [-0.99, 1.43, 28.78], [-7.85, 11.36, 26.92], [-9.69, 8.52, 26.7], [-0.75, 1.55, 26.1], [-7.84, 9.45, 25.0], [1.09, 2.47, 24.39], [3.05, 7.26, 24.16], [-7.6, 9.63, 22.32], [0.48, 2.14, 22.03], [3.32, 7.37, 21.42], [-9.16, 10.75, 20.35], [-9.91, 8.29, 19.55], [1.75, 8.45, 19.54]], "largest_force_eV_per_A": 0.021}, "notes_on_the_results": {"warnings": ["TaAs₂ has few states at its Fermi level, which its faces, strain or doping can therefore move, and it's calculated without spin–orbit coupling."]}, "run_times": ["structure search with the learned potential PET-MAD and D3 (186 atoms): 314 s on 16 vCPUs (AMD EPYC).", "r²SCAN+rVV10 relaxation of a slab in our DFT code, 5 runs (90 to 186 atoms): 45 to 581 s each on 16 vCPUs (AMD EPYC, Intel Xeon).", "r²SCAN+rVV10 single point of a slab in our DFT code, 2 runs (186 atoms): 681 to 806 s each on 60 vCPUs (Intel Xeon).", "r²SCAN+rVV10 single point of a slab in our DFT code, 3 runs (90 to 96 atoms): 71 to 274 s each on 16 vCPUs (AMD EPYC, Intel Xeon)."]}